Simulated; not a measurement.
{"formula": "Ca4NF5", "space_group": "Immm", "property": "Seebeck coefficient against doping and temperature", "of": {"carriers": "electrons"}, "method": {"name": "Boltzmann equation at a constant relaxation time, on r²SCAN's bands with spin–orbit coupling", "program": "The DFT code and BoltzTraP2 26.3.1", "known_error": "In our only tests with gaps over 1 eV in r²SCAN, on three oxides and TiCoSb, whose gaps reach 2.2 eV, it fell short of all 14 measured coefficients, typically by a third."}, "notes": ["BoltzTraP2 interpolated the bands from 122 k-points that symmetry leaves distinct, and misses further points near the edges by about 1 meV.", "Each mass is that of one parabolic band with as many electrons and the same conductivity or Seebeck coefficient.", "The values without an axis are for grains of all orientations side by side.", "While one sign of carrier conducts, the coefficient depends on how the relaxation time changes with energy, and not on its length. The second set of values has scattering in proportion to the density of states, which in doped crystals missed measurements by more, nearly always falling short, and sometimes had the wrong sign.", "The highest power factor is sought among the dopings of 10¹⁷ to 10²¹ per cm³ that give the coefficient the carriers' own sign, and leave the Fermi level within 0.5 eV of the gap.", "Doping only moves the Fermi level in the static crystal's bands, which is crude at 10²¹ per cm³. Phonon drag and polarons are left out, and whether the crystal can be so doped or so heated isn't calculated.", "The remaining notes are on the crystal's structure and ground state.", "The gap of a halide in r²SCAN is typically 25 to 35% too narrow, by our tests."], "caution": "Some of these results are doubtful; see the notes after them.", "structure": {"cell": {"a": 3.558, "b": 6.419, "c": 13.061}, "sites": [["Ca", "4g", 0, 0.254, 0], ["Ca", "4i", 0, 0, 0.3105], ["N", "2c", 0.5, 0.5, 0], ["F", "2b", 0, 0.5, 0.5], ["F", "8l", 0, 0.2644, 0.175]], "relaxed_in": "r²SCAN", "starting_structure": "a calculated one from the Alexandria database"}, "values": {"net_doping_per_cm3": [1e+18, 1e+19, 1e+20, 1e+21], "seebeck_coefficient_microvolt_per_K": {"300 K": [-418, -226, -76, null], "600 K": [-509, -313, -136, null], "900 K": [-563, -366, -180, null]}, "seebeck_coefficient_with_scattering_by_density_of_states_microvolt_per_K": {"300 K": [-367, -181, -49, null], "600 K": [-458, -263, -95, null], "900 K": [-509, -313, -131, null]}, "seebeck_coefficient_by_axis_microvolt_per_K": {"a": {"300 K": [-418, -226, -76, null], "600 K": [-509, -313, -136, null], "900 K": [-564, -368, -182, null]}, "b": {"300 K": [-418, -227, -77, null], "600 K": [-510, -314, -137, null], "900 K": [-565, -368, -183, null]}, "c": {"300 K": [-417, -225, -75, null], "600 K": [-507, -311, -133, null], "900 K": [-559, -362, -175, null]}}, "conductivity_over_relaxation_time_1e18_per_ohm_m_s": {"300 K": [0.05, 0.49, 4.7, null], "600 K": [0.048, 0.47, 4.6, null], "900 K": [0.046, 0.46, 4.4, null]}, "conductivity_over_relaxation_time_by_axis_1e18_per_ohm_m_s": {"a": {"300 K": [0.056, 0.55, 5.3, null], "600 K": [0.053, 0.53, 5.1, null], "900 K": [0.051, 0.51, 5.0, null]}, "b": {"300 K": [0.047, 0.47, 4.5, null], "600 K": [0.046, 0.45, 4.4, null], "900 K": [0.044, 0.44, 4.3, null]}, "c": {"300 K": [0.046, 0.46, 4.3, null], "600 K": [0.044, 0.44, 4.2, null], "900 K": [0.042, 0.41, 4.0, null]}}, "fermi_level_above_the_conduction_band_bottom_eV": {"300 K": [-0.06, 0.01, 0.13, null], "600 K": [-0.18, -0.05, 0.12, null], "900 K": [-0.31, -0.13, 0.08, null]}, "conductivity_mass_in_electron_masses": {"300 K": [0.57, 0.57, 0.6, null], "600 K": [0.59, 0.59, 0.62, null], "900 K": [0.62, 0.62, 0.64, null]}, "seebeck_mass_in_electron_masses": {"300 K": [0.55, 0.56, 0.57, null], "600 K": [0.56, 0.56, 0.57, null], "900 K": [0.57, 0.57, 0.58, null]}, "highest_power_factor_over_relaxation_time_1e10_W_per_m_K2_s": {"300 K": 3.1, "600 K": 8.4, "900 K": 15}, "doping_at_that_power_factor_per_cm3": {"300 K": 4e+19, "600 K": 1e+20, "900 K": 2e+20}, "seebeck_coefficient_at_that_power_factor_microvolt_per_K": {"300 K": -133, "600 K": -133, "900 K": -136}, "gap_of_these_bands_eV": 2.77}, "ground_state": {"method": "r²SCAN", "program": "dft", "energy_above_hull_meV_per_atom": 39, "magnetic_order": "none"}, "notes_on_the_results": {"notes": ["The bands have a gap of 2.77 eV, against a gap of 2.77 eV without spin–orbit coupling.", "Within 0.3 eV of their bottom, the conduction bands have minima at Γ (one valley).", "A null Seebeck coefficient at one doping is where the Fermi level would lie over 0.5 eV beyond the gap, which wasn't calculated."]}, "run_times": {"this_property": ["r²SCAN+SOC single point with band energies, 3 runs (10 atoms, 60 k-points): from 15 s (bands at 60 k-points) to 17 s (bands at 21 k-points) on 16 vCPUs (Intel Xeon), summing to 48 s.", "BoltzTraP2, band interpolation and Boltzmann transport (10 atoms, 6 bands, 122 irreducible k-points): 4 s on 4 vCPUs (AMD EPYC).", "BoltzTraP2, band interpolation and search for valleys (10 atoms, 6 bands, 122 irreducible k-points): 3 s on 4 vCPUs (AMD EPYC).", "Together these used 13 vCPU-minutes."]}}